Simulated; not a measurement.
{"material": "amorphous Tm₀.₉Ba₀.₁O₁.₄₅ on 4H-SiC", "family": "amorphous insulators on GaN and silicon carbide", "design": {"channel": "4H-SiC", "host": "Tm", "guest": "Ba", "share": 0.1, "nitrogen": 0}, "what": "one cell of amorphous Tm₀.₉Ba₀.₁O₁.₄₅", "formula": "Ba4Tm36O58", "method": "Quenched from the melt with the learned potential PET-MAD, which also gave the vibrations, and relaxed with its cell in r²SCAN (our DFT code). The gap with vibrations is from one snapshot, so its difference from the gap at rest is noisy. A gap is at Γ. It passes over one filled level for every 20 anions, and up to as many empty ones that are spread over fewer than ten atoms. The optical permittivity is from r²SCAN in VASP.", "check_against_measurements": {"summary": "Barriers for holes were compared with 18 photoemission values from three groups, mostly of simple oxides on GaN. A change of insulator within one group's values was 0.63 eV off, against 1.03 eV for predicting no change, but among the metal oxides alone it was hardly better than predicting no change. Barriers for electrons failed the same check (1.6 eV off, no better than no change), and oxynitrides, the interface's own dipole and the other properties are unchecked.", "properties": {"barrier for holes": {"bar": "missed, with an error in a change of 0.63 eV, where 0.5 was allowed and predicting no change gives 1.03", "least_change_taken_as_resolved": "0.65 eV"}}, "failed": {"barrier for electrons": "an error in a change of 1.63 eV, against a bar of 0.50 and 1.60 for predicting no change"}}, "known_limit": "Against 12 measured cases on GaN and SiC, ten of this method's conduction edges were within about 0.8 eV, as often high as low. MgO's was about 3 eV too low, and that of an oxide of Al and Ti 1.5 eV too high. So a change in the barrier for electrons between insulators was no better than predicting none. Where our DFT code holds a lanthanide's 4f shell in the core, it uses pslibrary's PAW files with an added f projector. That projector was set by agreement with VASP, so a repeat in VASP isn't wholly independent.", "caveats": ["The learned potential treated Tm as Lu. DFT has Tm with its 4f shell in the core, so the edges leave out any 4f levels.", "By our own rule, a cell is partly crystallised if its cations' strongest Bragg peak is over half a perfect crystal's. Glassy ones have 0.15 to 0.4 of it, and some lie between.", "The hybrid's gaps of these glasses can miss those of real films by about 2 eV either way. Silica's is 9.9 eV against a measured 8.9 (Afanas'ev and Stesmans, 2000), and MgO's barriers on GaN are 2.3 eV for holes and 0.1 for electrons, against a measured 1.2 and 2.8 (Supardan and colleagues, 2019)."], "quench_ps": 14.1, "partly_crystallised": false, "density_g_cm3": 8.718, "optical_permittivity_zz": 3.8, "gap_ev": {"r2scan": 4.081, "hse06": 5.059, "dielectric_dependent_pbe0": 5.911, "dielectric_dependent_pbe0_with_vibrations": 5.777}, "cations": {"Ba": {"anions_around": 6.25, "median_bond_angstrom": 2.739}, "Tm": {"anions_around": 6.028, "median_bond_angstrom": 2.237}}, "largest_force_left_ev_angstrom": 0.015, "structure_from_learned_potential": {"lattice_angstrom": [[11.251, 0.0, 0.0], [0.0, 11.251, 0.0], [0.0, 0.0, 11.251]], "sites_fractional": [["O", 0.4417, 0.7892, 0.1803], ["O", 0.6144, 0.0392, 0.2863], ["O", 0.4983, 0.262, 0.3182], ["O", 0.9002, 0.5957, 0.9957], ["Tm", 0.2712, 0.6782, 0.1555], ["Tm", 0.8171, 0.9904, 0.9139], ["O", 0.2175, 0.304, 0.2785], ["Tm", 0.7845, 0.144, 0.6189], ["Tm", 0.3251, 0.0648, 0.6499], ["O", 0.0238, 0.3317, 0.446], ["O", 0.6359, 0.2516, 0.5505], ["Tm", 0.3079, 0.2159, 0.9265], ["O", 0.1052, 0.6296, 0.2251], ["O", 0.9666, 0.3733, 0.1966], ["O", 0.7367, 0.2977, 0.2857], ["Ba", 0.9557, 0.9006, 0.1729], ["Tm", 0.0719, 0.6962, 0.9454], ["O", 0.4384, 0.1546, 0.791], ["Tm", 0.569, 0.63, 0.2127], ["Tm", 0.3818, 0.3791, 0.2312], ["O", 0.2601, 0.594, 0.6543], ["O", 0.1187, 0.9334, 0.3317], ["Tm", 0.744, 0.2626, 0.8974], ["O", 0.909, 0.8246, 0.3947], ["Tm", 0.106, 0.7493, 0.3843], ["Tm", 0.0945, 0.5028, 0.5877], ["Tm", 0.8148, 0.643, 0.4217], ["O", 0.7102, 0.1131, 0.7875], ["Ba", 0.2768, 0.0375, 0.2193], ["O", 0.4905, 0.5115, 0.3438], ["O", 0.0559, 0.5696, 0.7754], ["Tm", 0.5177, 0.4464, 0.9756], ["Tm", 0.0305, 0.2351, 0.0527], ["Ba", 0.9284, 0.7889, 0.6843], ["Tm", 0.5275, 0.1245, 0.4485], ["Tm", 0.6569, 0.5427, 0.6826], ["Tm", 0.3808, 0.5675, 0.4956], ["O", 0.9558, 0.8535, 0.9118], ["Tm", 0.7378, 0.7087, 0.9247], ["O", 0.7515, 0.5011, 0.5233], ["O", 0.1898, 0.1128, 0.0396], ["Tm", 0.9054, 0.2314, 0.3242], ["Tm", 0.9131, 0.4692, 0.8358], ["Tm", 0.6338, 0.3994, 0.4177], ["Tm", 0.2109, 0.277, 0.4814], ["O", 0.3892, 0.3868, 0.8423], ["O", 0.9734, 0.1072, 0.9144], ["O", 0.4339, 0.2821, 0.0729], ["O", 0.3885, 0.9902, 0.457], ["O", 0.8602, 0.0799, 0.4398], ["O", 0.1605, 0.3457, 0.6648], ["O", 0.5671, 0.6754, 0.7859], ["O", 0.3858, 0.2188, 0.5561], ["O", 0.4232, 0.9109, 0.735], ["O", 0.411, 0.5374, 0.1219], ["Tm", 0.1246, 0.9698, 0.9211], ["Tm", 0.4965, 0.3088, 0.6896], ["O", 0.4469, 0.7424, 0.5492], ["O", 0.8891, 0.3466, 0.9775], ["Tm", 0.274, 0.7808, 0.6597], ["O", 0.2075, 0.0892, 0.7987], ["O", 0.2947, 0.7097, 0.3602], ["O", 0.2273, 0.4701, 0.4488], ["O", 0.9422, 0.0353, 0.6678], ["Tm", 0.8162, 0.4631, 0.12], ["Tm", 0.0519, 0.193, 0.7392], ["O", 0.629, 0.6029, 0.0337], ["O", 0.7385, 0.5567, 0.2718], ["O", 0.5087, 0.4647, 0.5845], ["O", 0.1556, 0.1143, 0.5604], ["O", 0.1246, 0.83, 0.5608], ["O", 0.955, 0.1209, 0.1843], ["O", 0.7474, 0.8582, 0.056], ["O", 0.6287, 0.794, 0.3161], ["O", 0.8808, 0.2968, 0.7342], ["O", 0.6347, 0.3943, 0.8088], ["Tm", 0.6142, 0.211, 0.1673], ["Tm", 0.0314, 0.9947, 0.4926], ["O", 0.8076, 0.609, 0.7735], ["O", 0.6905, 0.8786, 0.819], ["O", 0.0003, 0.5956, 0.4514], ["O", 0.4656, 0.9732, 0.0154], ["Tm", 0.5875, 0.8252, 0.6602], ["O", 0.2307, 0.5978, 0.9718], ["Tm", 0.5514, 0.0254, 0.8591], ["Tm", 0.5938, 0.9164, 0.1428], ["Tm", 0.225, 0.4737, 0.8248], ["Ba", 0.4031, 0.7634, 0.9273], ["O", 0.1857, 0.8097, 0.8211], ["O", 0.6405, 0.9985, 0.557], ["O", 0.665, 0.3572, 0.0541], ["O", 0.6824, 0.1035, 0.015], ["Tm", 0.74, 0.919, 0.4178], ["O", 0.7307, 0.762, 0.5512], ["O", 0.169, 0.8288, 0.0662], ["Tm", 0.0867, 0.4575, 0.3087], ["Tm", 0.4408, 0.8274, 0.3823], ["O", 0.1436, 0.3216, 0.9083]]}, "structure_after_r2scan": {"lattice_angstrom": [[11.205, -0.066, -0.004], [-0.066, 11.341, -0.267], [-0.004, -0.267, 11.336]], "sites_fractional": [["O", 0.4324, 0.79, 0.1811], ["O", 0.6144, 0.0449, 0.2825], ["O", 0.4956, 0.2608, 0.3204], ["O", 0.8929, 0.5981, 0.9945], ["Tm", 0.268, 0.6741, 0.152], ["Tm", 0.8159, 0.994, 0.9202], ["O", 0.2151, 0.2986, 0.2767], ["Tm", 0.7852, 0.143, 0.6213], ["Tm", 0.3258, 0.0634, 0.6471], ["O", 0.025, 0.333, 0.4459], ["O", 0.6381, 0.251, 0.5516], ["Tm", 0.3097, 0.2149, 0.9269], ["O", 0.1026, 0.6228, 0.2242], ["O", 0.9682, 0.3675, 0.1984], ["O", 0.7376, 0.3006, 0.2874], ["Ba", 0.9563, 0.8953, 0.1751], ["Tm", 0.071, 0.6973, 0.9418], ["O", 0.4407, 0.1559, 0.7896], ["Tm", 0.5671, 0.6303, 0.2147], ["Tm", 0.3809, 0.3768, 0.2353], ["O", 0.2589, 0.5939, 0.6555], ["O", 0.1254, 0.9261, 0.3309], ["Tm", 0.7448, 0.2642, 0.8987], ["O", 0.913, 0.8223, 0.398], ["Tm", 0.108, 0.746, 0.3845], ["Tm", 0.0924, 0.4979, 0.5875], ["Tm", 0.8184, 0.6432, 0.422], ["O", 0.7086, 0.1123, 0.7871], ["Ba", 0.2798, 0.0281, 0.2089], ["O", 0.4965, 0.5099, 0.3457], ["O", 0.0542, 0.5606, 0.7778], ["Tm", 0.5174, 0.4479, 0.9811], ["Tm", 0.0333, 0.2348, 0.0525], ["Ba", 0.9316, 0.7919, 0.6839], ["Tm", 0.5274, 0.1236, 0.4458], ["Tm", 0.6557, 0.545, 0.6849], ["Tm", 0.3835, 0.5666, 0.498], ["O", 0.9511, 0.8532, 0.9139], ["Tm", 0.7373, 0.7148, 0.9269], ["O", 0.7492, 0.5079, 0.5218], ["O", 0.1925, 0.1138, 0.0378], ["Tm", 0.9046, 0.2281, 0.323], ["Tm", 0.9037, 0.4705, 0.8334], ["Tm", 0.6306, 0.3955, 0.4231], ["Tm", 0.2128, 0.2728, 0.4812], ["O", 0.3924, 0.3867, 0.8446], ["O", 0.9751, 0.1073, 0.9105], ["O", 0.4383, 0.2831, 0.0733], ["O", 0.3861, 0.9915, 0.4577], ["O", 0.8634, 0.0787, 0.4371], ["O", 0.1603, 0.3452, 0.6639], ["O", 0.5654, 0.682, 0.7775], ["O", 0.3862, 0.2171, 0.5591], ["O", 0.4219, 0.9125, 0.7364], ["O", 0.4064, 0.5326, 0.1284], ["Tm", 0.1219, 0.9706, 0.9192], ["Tm", 0.4999, 0.308, 0.6914], ["O", 0.446, 0.7446, 0.5486], ["O", 0.8953, 0.3489, 0.9754], ["Tm", 0.2741, 0.7801, 0.6635], ["O", 0.2076, 0.0847, 0.7973], ["O", 0.2952, 0.6979, 0.3603], ["O", 0.2315, 0.4631, 0.4509], ["O", 0.941, 0.0321, 0.6634], ["Tm", 0.827, 0.4647, 0.1219], ["Tm", 0.0551, 0.1907, 0.7399], ["O", 0.6102, 0.6208, 0.0273], ["O", 0.7428, 0.5692, 0.2635], ["O", 0.5075, 0.46, 0.5854], ["O", 0.1541, 0.1167, 0.5632], ["O", 0.1312, 0.8342, 0.5611], ["O", 0.955, 0.1175, 0.1774], ["O", 0.7473, 0.8662, 0.0591], ["O", 0.6212, 0.7989, 0.3142], ["O", 0.8807, 0.291, 0.7337], ["O", 0.6425, 0.4005, 0.8117], ["Tm", 0.6132, 0.2146, 0.1658], ["Tm", 0.0325, 0.9915, 0.4912], ["O", 0.8094, 0.6167, 0.7722], ["O", 0.6871, 0.8819, 0.8241], ["O", 0.0044, 0.5942, 0.4525], ["O", 0.4644, 0.9758, 0.0203], ["Tm", 0.5889, 0.8296, 0.6589], ["O", 0.232, 0.6012, 0.9668], ["Tm", 0.5493, 0.028, 0.8635], ["Tm", 0.5892, 0.9134, 0.1471], ["Tm", 0.2251, 0.4678, 0.8218], ["Ba", 0.4057, 0.7625, 0.9255], ["O", 0.1782, 0.8074, 0.8203], ["O", 0.6377, 0.9992, 0.553], ["O", 0.668, 0.3655, 0.0584], ["O", 0.6814, 0.1115, 0.0122], ["Tm", 0.7414, 0.9168, 0.4183], ["O", 0.7326, 0.7687, 0.5476], ["O", 0.166, 0.8291, 0.0653], ["Tm", 0.0902, 0.4544, 0.312], ["Tm", 0.4335, 0.8263, 0.3844], ["O", 0.1492, 0.3166, 0.907]]}, "run_times": ["r²SCAN and HSE06 on the channel's crystal in our DFT code (8 atoms): 8 s on 16 vCPUs (Intel Xeon).", "melt, quench and vibrations of the glass with PET-MAD, 6 runs (98 atoms): 1,372 to 1,481 s each on 4 vCPUs (AMD EPYC).", "r²SCAN relaxation of the glass in our DFT code, 6 runs (98 atoms): 196 to 450 s each on 16 vCPUs (AMD EPYC).", "levels of the glass in our DFT code, once with HSE06 and twice with dielectric-dependent PBE0, 6 runs (98 atoms): 214 to 361 s each on 16 vCPUs (AMD EPYC).", "melt and quench of the insulator on the channel with PET-MAD, 10 runs (273 atoms): 644 to 1,509 s each on 16 vCPUs (AMD EPYC, Intel Xeon).", "r²SCAN relaxation of the stack in our DFT code, 10 runs (369 atoms): 241 to 536 s each on 16 vCPUs (AMD EPYC)."]}